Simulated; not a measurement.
{"title": "A matched pair for the selective deposition of HfO₂: HfCl₄, with SiMe₃(NMe₂) as the inhibitor, on TiSi₂(001) and on SiO₂", "precursor": "HfCl₄ [hafnium tetrachloride]", "inhibitor": "SiMe₃(NMe₂) [(dimethylamino)trimethylsilane]", "co-reactant": "H₂O [water]", "series": ["Selective deposition: HfCl₄ [hafnium tetrachloride], after SiMe₃(NMe₂) [(dimethylamino)trimethylsilane], on two surfaces. The first is each member in turn, and the second is amorphous SiO₂ with 4.1 OH per nm²", "Selective deposition: HfCl₄ [hafnium tetrachloride], after each inhibitor, on two surfaces. The first is bare C54-TiSi₂(001), and the second is amorphous SiO₂ with 4.1 OH per nm²"], "method": "Plane-wave PAW DFT, on periodic slabs. Learned potentials quenched any glass and proposed the poses and paths, and r²SCAN+rVV10 refined the lowest, so it gives the structures, bond lengths and charges. The other functionals' energies are single points on those structures, with hybrids only where the slab has a gap. A lower pose or path may exist, and only a few sorts of first reaction were searched. On a layer those were up to three sorts at what is left of the surface, and one attack on the inhibitor.", "known_errors": "Such calculations failed our test of whether they predict a measured selectivity. A kinetic rule, which we fixed beforehand, turned their energies into a call of growth on one surface, on the other, or with no selectivity. It was right for 22 of 50 published cases (44%), where always saying “no selectivity” is right for 25. Of the 25 selective cases it got 6 and had 3 backwards, and it called 9 of the other 25 selective. Where all the functionals agreed it was right for 19 of 38. On 24 further cases it got 11, as does that same guess. This tests the slabs, the energies and that rule together, and says nothing of any one energy's accuracy. The simpler comparisons of rates that are given here weren't tested themselves, and neither they nor the methods' agreement should be read as a forecast of whether or where a film grows. Each surface is one small, ideal patch, which is taken to stay as it is. A rate is that of the most reactive site that was found, however scarce, so a face with few such sites can seem as reactive as one with many. Steps, grain boundaries, dirt, later reactions, the precursor's decomposition in the gas and the growth of nuclei are left out, so a ratio of first steps' rates isn't a film's selectivity. This method's transition states missed our check against measurements: r²SCAN+rVV10 put 18 of 19, mostly of small molecules on silicon and metals, lower against the gas than experiments do, and was off by 0.38 eV on average (76% of their mean size, or 3.7 decades in a rate at 250 °C), and rev-vdW-DF2 by 0.30 eV (59%). A second check judged r²SCAN+rVV10's mean errors by pass marks that we fixed beforehand. Its measurements are mostly of small molecules, and its desorptions mostly of weakly bound ones, near 200 K. The 55 free-energy barriers to desorption from metals were 22% off, mostly too high, which passes, but is no better than guessing one value for all (rev-vdW-DF2 was 30% off, mostly too low, and misses). Without Au and Ag r²SCAN+rVV10's error is 32%, which would miss. The 31 on bare oxides and graphite were 18% off, which passes (rev-vdW-DF2 was 29% off, and misses). The 20 prefactors of desorption were 1.5 decades off, mostly too high, which only just passes, but is no better than guessing one value for all. The 16 free-energy barriers to a first reaction on metals were 26% off, mostly too low, which misses (rev-vdW-DF2 was 26% off, mostly too low, and misses). The 14 free-energy barriers to a layer's decomposition on metals were 51% off, mostly too high, which misses, and is no better than guessing one value for all (rev-vdW-DF2 was 50% off, and misses). The worst was four times too high, in a perfect layer that left its fragments no free site, and 3 more layers gave no value. The 10 chances that a precursor reacts at a collision were 4.2 decades off, too high in 8, which misses, and is no better than guessing one value for all (rev-vdW-DF2 was 4.0 decades off, too high in 8, and misses). About half of those references are our estimates from the dose that saturates a face, whereas the calculation is for its best site. The 12 chances that H₂ or CH₄ reacts at a collision with a metal were 1.6 decades off, too high in 12, which passes (rev-vdW-DF2 was 1.0 decades off, too high in 10, and passes). The 43 full layers' densities were 27% off, which misses. On metals the outcome was right for 42 of 43 molecules that react on heating, and 18 of 27 that leave whole, which misses. Another 5 of its slowest cases hadn't ended. No rate was checked for a precursor of Mo, Ru or Hf, on a native oxide, or for any precursor on a layer. The TiSi₂(001) slab isn't in its lowest form. The values here count from the slab as it was prepared, unless they say otherwise. We didn't test whether a state has taken a lower form. The SiO₂ slab isn't in its lowest form. The values here count from the slab as it was prepared, unless they say otherwise.", "definitions": "Energies are electronic ones, in eV, with no zero-point term. A binding energy, a top and a reaction energy count from the surface and the molecule apart, and are negative where they lie lower. A reaction's top is its highest saddle, or what stands in for one, and its products may lie higher still. Its barrier is that top above the whole molecule's bound state, as it's given. No barrier was searched between that state and the gas or a path's start, so the desorption barrier is taken as the binding's size. A reaction's values are those of the site where its path was followed, and its product may lie lower at another. A table of the fastest reaction's rates takes each method's own fastest at each temperature. But on a layer each reaction's way in from the gas was followed too, and gives the top where it's the harder step. A layer's loss counts from the intact layer, with any co-reactant apart. It's that of one of the better-held molecules, so a weaker one may go sooner, and the last ones later. A method that has no value for it is given r²SCAN+rVV10's in the fates. Those and the uptakes are a freshly dosed layer's, before any co-reactant. A star marks what is bound to the surface, and ·H a molecule or ligand that has taken up a hydrogen.", "rates": {"about": "Rates are by transition-state theory, from each named method's energies on r²SCAN+rVV10's structures, with a value for each temperature. The spread is the range of the methods' logarithms. rev-vdW-DF2 and optB88-vdW are close kin, so their agreement shows little. Gases are ideal, with their translation, rigid rotation, symmetry number and spin. Calculated vibrations are r²SCAN+rVV10's harmonic ones, of the whole molecule and of the surface's light atoms that it engages. A small imaginary one counts as real, and any under 50 cm⁻¹ is raised to that. Vibrations from the clean face are r²SCAN+rVV10's harmonic ones for the same sort of state without the inhibitor, so they leave out any entropy that crowding takes. Estimated vibrations come from a rule of ours, which turns a gas's rigid motions into soft vibrations and is fitted to calculated ones, so their prefactors are only typical ones. On 919 calculated states, most of them outside that fit, it misses the free energy's thermal part by 12% on average (about 13-fold in a rate at 280 °C), and by far more with bulky ligands, so it's shifted to match a like calculated state where there is one. Every site is taken to cover 0.2 nm², to match the calculated one, to ignore its neighbours and to trap each molecule that strikes it while it's empty. Desorption follows from that by detailed balance. “At once” marks a constant over kT/h, about 10¹³ s⁻¹, where this theory fails and no spread is given. A reaction's rate is how fast an unreacted site is converted for good, if that were its only reaction. A product can fall back until its by-product leaves, or until a further step uses it up, which is assumed to take a second. Only the time that a site spends unreacted is counted, so a rate can exceed that step's. A layer's group that leaves as a molecule counts as lost only once it's in the gas. An H atom that splits off an arriving molecule on a metal is assumed not to return. The rate includes the wait for a molecule, so it can't exceed the collisions, and methods that all reach that limit may still differ on the barrier. Tunnelling, other conformers and a weakly bound molecule's free gliding are left out, so the spread isn't the whole error. These are single steps on an ideal face, and not rates of growth.", "celsius": [150, 250, 350], "pressures_Pa": {"inhibitor": 100, "co-reactant": 100}}, "surfaces": {"TiSi₂(001)": {"is": "bare C54-TiSi₂(001)", "note": "This four-layer slab takes a slight (2×1) distortion, which is calculated and not a measured one.", "work_function_eV": {"r²SCAN+rVV10": 3.84}}, "SiO₂": {"is": "amorphous SiO₂ with 4.1 OH per nm²", "note": "This is one patch of 1.5 nm² of one glass, whose sites differ from each other and from other patches'. It has strained small rings, and hollows about 5 Å deep.", "slab's_band_edges_from_the_vacuum_eV": {"r²SCAN+rVV10": {"highest_filled": -8.15, "lowest_empty": -1.93}, "HSE06-D3(BJ)": {"highest_filled": -9.09, "lowest_empty": -1.75}}}}, "precursor_on_the_clean_surfaces": {"TiSi₂(001)": {"cell": "1.57 nm², 96 atoms before the gas, 3×3 k-points and 510 eV", "whole_molecule": {"held_by": "2 bonds between its Hf and the face's Si and 3 bonds between its Cl and the face's Ti", "shortest_distances_Å": {"its Hf to the face's Si": 2.61, "its Cl to the face's Ti": 2.43}, "its_most_stretched_bond": "Hf–Cl, by 18%", "bader_charge_of_the_bound_molecule_e": -0.84, "binding_energy_eV": {"r²SCAN+rVV10": -3.52, "rev-vdW-DF2": -3.29, "optB88-vdW": -3.3, "spread": "0.23 eV (7%)"}, "vibrations": "calculated", "desorption": {"log10_prefactor_per_second_at_250_C": 18.0, "log10_rate_constant_per_second": {"r²SCAN+rVV10": [-22.5, -14.7], "rev-vdW-DF2": [-19.8, -12.6, -7.7], "optB88-vdW": [-19.9, -12.6, -7.7]}}}, "fastest_reaction_by_r²SCAN+rVV10_at_250_C": {"equation": "HfCl₄ → HfCl₃* + Cl*", "doubts": ["Some of these results are doubtful; see the notes after them."], "sort": "scission of its Hf–Cl bond", "lengths_at_its_top_Å": {"Hf–Cl, parting": 4.05}, "bader_charge_of_the_gas's_atoms_at_its_end_e": -1.03, "barrier_eV": {"r²SCAN+rVV10": 0.12, "rev-vdW-DF2": 0.07, "optB88-vdW": 0.08, "spread": "0.05 eV (42%)"}, "top_eV": {"r²SCAN+rVV10": -3.4, "rev-vdW-DF2": -3.22, "optB88-vdW": -3.22, "spread": "0.18 eV (5%)"}, "reaction_energy_eV": {"r²SCAN+rVV10": -3.41, "rev-vdW-DF2": -3.22, "optB88-vdW": -3.22, "spread": "0.19 eV (6%)"}, "vibrations": "calculated and estimated", "log10_prefactor_per_second_at_250_C": 13.5, "notes_on_the_results": {"doubts": ["By r²SCAN+rVV10 at 250 °C its product mostly falls back, so its rate rests on the assumed further step, and would be higher if that is quicker, as when its parts move apart on the metal or one of them desorbs.", "Its product is only a shoulder just past the saddle, and no settled form of it was found.", "Its top has no imaginary vibration among the atoms that were moved, so it's very flat, or needs more of the face to move.", "Its saddle is very loose, or another motion's."]}}, "log10_rate_of_the_fastest_reaction_per_site_per_second": {"r²SCAN+rVV10": [-0.9, -0.6, -0.5], "rev-vdW-DF2": [-0.4, -0.3, -0.1], "optB88-vdW": [-0.6, -0.4, -0.3], "spread": [0.5, 0.3, 0.4]}}, "SiO₂": {"cell": "1.45 nm², 101 atoms before the gas, 1×1 k-points and 540 eV", "whole_molecule": {"held_by": "2 bonds between its Hf and the face's O and 2 hydrogen bonds between its Cl and the face's H", "shortest_distances_Å": {"its Hf to the face's O": 2.32, "its Cl to the face's H": 2.36}, "its_most_stretched_bond": "Hf–Cl, by 6%", "bader_charge_of_the_bound_molecule_e": -0.04, "binding_energy_eV": {"r²SCAN+rVV10": -1.32, "rev-vdW-DF2": -1.03, "optB88-vdW": -1.28, "HSE06-D3(BJ)": -1.36, "ωB97M-V": -1.44, "spread": "0.41 eV (31%)"}, "vibrations": "calculated", "desorption": {"log10_prefactor_per_second_at_250_C": 17.4, "log10_rate_constant_per_second": {"r²SCAN+rVV10": [3.0, 5.7, 7.6], "rev-vdW-DF2": [6.4, 8.5, 9.9], "optB88-vdW": [3.5, 6.2, 8.0], "HSE06-D3(BJ)": [2.5, 5.4, 7.3], "ωB97M-V": [1.6, 4.6, 6.7], "spread": [4.8, 3.9, 3.2]}}}, "fastest_reaction_by_r²SCAN+rVV10_at_250_C": {"equation": "O–H* + HfCl₄ → O–HfCl₃* + HCl", "sort": "exchange of its Cl with the face's O–H", "lengths_at_its_top_Å": {"O–H, parting": 1.39, "H–Cl, forming": 1.43, "Hf–O, forming": 2.1}, "barrier_eV": {"r²SCAN+rVV10": 0.59, "rev-vdW-DF2": 0.57, "optB88-vdW": 0.59, "HSE06-D3(BJ)": 0.63, "ωB97M-V": 0.72, "spread": "0.15 eV (25%)"}, "top_eV": {"r²SCAN+rVV10": -0.73, "rev-vdW-DF2": -0.47, "optB88-vdW": -0.69, "HSE06-D3(BJ)": -0.73, "ωB97M-V": -0.72, "spread": "0.26 eV (36%)"}, "reaction_energy_with_the_by_product_in_the_gas_eV": {"r²SCAN+rVV10": -0.56, "rev-vdW-DF2": -0.43, "optB88-vdW": -0.59, "HSE06-D3(BJ)": -0.66, "ωB97M-V": -0.67, "spread": "0.24 eV (43%)"}, "desorption_barrier_of_the_by_product_eV": {"r²SCAN+rVV10": 0.5, "rev-vdW-DF2": 0.4, "optB88-vdW": 0.49, "HSE06-D3(BJ)": 0.43, "ωB97M-V": 0.49, "spread": "0.10 eV (20%)"}, "vibrations": "calculated", "log10_prefactor_per_second_at_250_C": 12.5}, "log10_rate_of_the_fastest_reaction_per_site_per_second": {"r²SCAN+rVV10": [4.2, 4.1, 4.0], "rev-vdW-DF2": [4.1, 3.7, 3.1], "optB88-vdW": [4.2, 4.1, 4.0], "HSE06-D3(BJ)": [4.2, 4.1, 4.0], "ωB97M-V": [4.1, 4.1, 4.0], "spread": [0.1, 0.4, 0.9]}}}, "inhibitor_on_the_clean_surfaces": {"TiSi₂(001)": {"cell": "1.57 nm², 96 atoms before the gas, 3×3 k-points and 510 eV", "doubts": ["Some of these results are doubtful; see the notes after them."], "whole_molecule": {"held_by": "1 bond between its N and the face's Ti", "shortest_distances_Å": {"its N to the face's Ti": 2.43}, "its_most_stretched_bond": "Si–N, by 5%", "bader_charge_of_the_bound_molecule_e": -0.08, "binding_energy_eV": {"r²SCAN+rVV10": -1.21, "rev-vdW-DF2": -1.01, "optB88-vdW": -1.23, "spread": "0.22 eV (18%)"}, "vibrations": "calculated", "desorption": {"log10_prefactor_per_second_at_250_C": 19.2, "log10_rate_constant_per_second": {"r²SCAN+rVV10": [6.1, 8.6, 10.3], "rev-vdW-DF2": [8.4, 10.5, 11.9], "optB88-vdW": [5.7, 8.3, 10.1], "spread": [2.7, 2.2, 1.8]}}}, "fastest_reaction_by_r²SCAN+rVV10_at_250_C": {"equation": "SiMe₃(NMe₂) → C₅H₁₄NSi* + H*, by C–H scission", "doubts": ["Some of these results are doubtful; see the notes after them."], "sort": "scission of one of its C–H bonds", "lengths_at_its_top_Å": {"C–H, parting": 1.56}, "bader_charge_of_the_gas's_atoms_at_its_end_e": -1.48, "barrier_eV": {"r²SCAN+rVV10": 0.96, "rev-vdW-DF2": 0.77, "optB88-vdW": 0.99, "spread": "0.22 eV (23%)"}, "top_eV": {"r²SCAN+rVV10": -0.24, "rev-vdW-DF2": -0.24, "optB88-vdW": -0.24, "spread": "0.00 eV (0%)"}, "reaction_energy_eV": {"r²SCAN+rVV10": -1.37, "optB88-vdW": -1.32}, "vibrations": "calculated", "log10_prefactor_per_second_at_250_C": 12.5, "notes_on_the_results": {"doubts": ["By r²SCAN+rVV10 at 250 °C its H could return within a second, so its rate holds only if that H is carried off.", "Its reaction energy is that of a lower form of the product, to which no way was calculated."]}}, "log10_rate_of_the_fastest_reaction_per_site_per_second": {"r²SCAN+rVV10": [2.1, 1.4, 1.0], "rev-vdW-DF2": [2.2, 1.4, 1.0], "optB88-vdW": [2.0, 1.4, 1.0], "spread": [0.2, 0.0, 0.0]}, "other_reactions": [{"equation": "SiMe₃(NMe₂) → SiMe₃* + NMe₂*, with further changes of bonds", "doubts": ["Some of these results are doubtful; see the notes after them."], "r²SCAN+rVV10": {"top_eV": -0.1, "reaction_energy_eV": -1.36}, "notes_on_the_results": {"doubts": ["Bonds other than its own changed too, and the energies include that.", "Its reaction energy is that of a lower form of the product, to which no way was calculated."]}}], "notes_on_the_results": {"doubts": ["The face has rearranged under the bound molecule, in that 2 of its Si–Si and 2 of its Ti–Si bonds parted. The binding includes that, and no barrier to it was searched for."]}}, "SiO₂": {"cell": "1.45 nm², 101 atoms before the gas, 1×1 k-points and 540 eV", "whole_molecule": {"held_by": "1 hydrogen bond between its N and the face's H", "shortest_distances_Å": {"its N to the face's H": 1.61}, "its_most_stretched_bond": "Si–N, by 3%", "bader_charge_of_the_bound_molecule_e": 0.12, "binding_energy_eV": {"r²SCAN+rVV10": -1.08, "rev-vdW-DF2": -1.06, "optB88-vdW": -1.3, "HSE06-D3(BJ)": -1.18, "ωB97M-V": -1.06, "spread": "0.24 eV (22%)"}, "vibrations": "calculated", "desorption": {"log10_prefactor_per_second_at_250_C": 18.4, "log10_rate_constant_per_second": {"r²SCAN+rVV10": [6.5, 8.8, 10.3], "rev-vdW-DF2": [9.0, 10.5], "optB88-vdW": [4.0, 6.7, 8.6], "HSE06-D3(BJ)": [5.4, 9.6], "ωB97M-V": [6.9, 9.1, 10.6]}}}, "fastest_reaction_by_r²SCAN+rVV10_at_250_C": {"equation": "O–H* + SiMe₃(NMe₂) → O–SiMe₃* + HNMe₂", "doubts": ["Some of these results are doubtful; see the notes after them."], "sort": "exchange of its NMe₂ with the face's O–H", "lengths_at_its_top_Å": {"O–H, parting": 2.16, "H–N, forming": 1.02, "Si–O, forming": 1.93}, "barrier_eV": {"r²SCAN+rVV10": 0.45, "rev-vdW-DF2": 0.48, "optB88-vdW": 0.43, "HSE06-D3(BJ)": 0.54, "ωB97M-V": 0.38, "spread": "0.16 eV (36%)"}, "top_eV": {"r²SCAN+rVV10": -0.64, "rev-vdW-DF2": -0.59, "optB88-vdW": -0.87, "HSE06-D3(BJ)": -0.64, "ωB97M-V": -0.68, "spread": "0.28 eV (44%)"}, "reaction_energy_with_the_by_product_in_the_gas_eV": {"r²SCAN+rVV10": -0.99, "rev-vdW-DF2": -0.92, "optB88-vdW": -1.02, "HSE06-D3(BJ)": -1.01, "ωB97M-V": -1.0, "spread": "0.10 eV (10%)"}, "desorption_barrier_of_the_by_product_eV": {"r²SCAN+rVV10": 0.51, "rev-vdW-DF2": 0.47, "optB88-vdW": 0.66, "HSE06-D3(BJ)": 0.54, "ωB97M-V": 0.54, "spread": "0.19 eV (37%)"}, "vibrations": "calculated", "log10_prefactor_per_second_at_250_C": 12.1, "notes_on_the_results": {"doubts": ["An approximate top stands in for its transition state, so its rate is rough.", "Its top is a saddle that a separate search of ours found, and wasn't converged again here."]}}, "log10_rate_of_the_fastest_reaction_per_site_per_second": {"r²SCAN+rVV10": [4.4, 3.3, 2.6], "rev-vdW-DF2": [3.8, 2.8, 2.2], "optB88-vdW": [5.2, 5.1, 4.4], "HSE06-D3(BJ)": [4.1, 3.3, 2.6], "ωB97M-V": [4.8, 3.7, 2.9], "spread": [1.4, 2.3, 2.2]}}}, "inhibitor_layers": {"TiSi₂(001)": {"form": "a layer of SiC₅H₁₄N and H from SiMe₃(NMe₂), held by C–Si and N–Ti bonds (SiMe₃(NMe₂) → SiC₅H₁₄N* + H*)", "molecules_in_the_cell": 2, "molecules_per_nm2": 1.3, "height_Å": 5.5, "bonds_to_the_face": {"C–Ti": {"for_each_molecule": 0.5, "mean_Å": 2.67}, "C–Si": {"for_each_molecule": 1.0, "mean_Å": 1.98}, "N–Ti": {"for_each_molecule": 1.0, "mean_Å": 2.42}}, "share_of_the_face_hidden_from_above": 0.6, "widest_opening_from_above_Å": 4.7, "widest_opening_with_one_missing_Å": 8.7, "energy_of_adding_the_first_eV": {"r²SCAN+rVV10": -1.35, "optB88-vdW": -1.32}, "loss_by_heat": {"equation": "C₅H₁₄NSi* → CH₂* + C₄H₁₂NSi*", "doubts": ["Only the scission of one of each molecule's Si–C bonds was searched. Its other bonds may part far sooner.", "Some of these results are doubtful; see the notes after them."], "top_eV": {"r²SCAN+rVV10": 1.0, "rev-vdW-DF2": 0.86, "optB88-vdW": 0.95, "spread": "0.14 eV (14%)"}, "reaction_energy_eV": {"r²SCAN+rVV10": 0.37, "rev-vdW-DF2": 0.32, "optB88-vdW": 0.4, "spread": "0.08 eV (22%)"}, "vibrations": "calculated and estimated", "log10_rate_of_crossing_its_top_per_molecule_per_second": {"r²SCAN+rVV10": [1.5, 3.7, 5.2], "rev-vdW-DF2": [3.1, 5.0, 6.3], "optB88-vdW": [2.0, 4.1, 5.6], "spread": [1.6, 1.3, 1.1]}, "notes_on_the_results": {"doubts": ["By r²SCAN+rVV10 at 250 °C its product mostly falls back, so its rate of crossing is an upper limit on its decomposing by this path.", "Bonds other than its own changed too, and the energies include that.", "In C₅H₁₄NSi* → CH₂* + C₄H₁₂NSi* nothing was followed to the gas. Its products lie where the path ended, which may be far above their lowest places. So the molecule may decompose nearly as fast as it crosses that top."]}}, "loss_by_H₂O": {"equation": "C₅H₁₄NSi* + H₂O → SiMe₃(NMe₂) + OH*", "top_eV": {"r²SCAN+rVV10": 0.06, "rev-vdW-DF2": 0.07, "optB88-vdW": 0.02, "spread": "0.05 eV"}, "reaction_energy_with_the_by_product_in_the_gas_eV": {"r²SCAN+rVV10": -0.4, "rev-vdW-DF2": -0.41, "optB88-vdW": -0.38, "spread": "0.03 eV (7%)"}, "vibrations": "calculated", "log10_rate_per_molecule_per_second": {"r²SCAN+rVV10": [2.1, 2.3, 2.3], "rev-vdW-DF2": [2.1, 2.2, 2.3], "optB88-vdW": [2.7, 2.7, 2.7], "spread": [0.6, 0.5, 0.4]}}}, "SiO₂": {"form": "a layer of SiC₃H₉ from SiMe₃(NMe₂), held by Si–O bonds, in place of some of the face's H (SiMe₃(NMe₂) + H* → SiC₃H₉* + C₂H₇N)", "molecules_in_the_cell": 4, "molecules_per_nm2": 2.8, "height_Å": 3.1, "bonds_to_the_face": {"Si–O": {"for_each_molecule": 1.0, "mean_Å": 1.67}}, "share_of_the_face_hidden_from_above": 0.79, "widest_opening_from_above_Å": 3.2, "widest_opening_with_one_missing_Å": 5.1, "face's_protons_left_in_the_cell": {"O–H": 2}, "energy_of_adding_the_first_eV": {"r²SCAN+rVV10": -1.06, "rev-vdW-DF2": -0.97, "optB88-vdW": -1.11, "HSE06-D3(BJ)": -1.12, "ωB97M-V": -1.06, "spread": "0.15 eV (14%)"}, "loss_by_heat": {"equation": "C₃H₉OSi* + H* → C₃H₁₀OSi", "doubts": ["Some of these results are doubtful; see the notes after them."], "top_eV": {"r²SCAN+rVV10": 1.49, "rev-vdW-DF2": 1.39, "optB88-vdW": 1.46, "HSE06-D3(BJ)": 1.59, "ωB97M-V": 1.52, "spread": "0.20 eV (13%)"}, "reaction_energy_with_the_by_product_in_the_gas_eV": {"r²SCAN+rVV10": 2.16, "rev-vdW-DF2": 1.95, "optB88-vdW": 2.21, "HSE06-D3(BJ)": 2.31, "ωB97M-V": 2.17, "spread": "0.36 eV (17%)"}, "vibrations": "calculated and estimated", "log10_rate_per_molecule_per_second": {"r²SCAN+rVV10": [-5.6, -1.4, 1.1], "rev-vdW-DF2": [-3.7, -0.4, 1.9], "optB88-vdW": [-6.0, -1.5, 1.2], "HSE06-D3(BJ)": [-7.2, -2.5, 0.2], "ωB97M-V": [-5.7, -1.7, 0.8], "spread": [3.5, 2.1, 1.7]}, "notes_on_the_results": {"doubts": ["Its top has no imaginary vibration among the atoms that were moved, so it's very flat, or needs more of the face to move.", "A path with a saddle 0.28 eV lower was passed over, for its poorer product or its other stages.", "The step C₃H₉OSi* + H* → C₃H₁₀OSi uses up a cell's 2 remaining acidic H, so by itself it can take at most 2 of its 4 molecules, and only thins the layer.", "The layer is crowded, in that its weakest molecule gains 0.4 eV less than a lone one in r²SCAN+rVV10. Any one molecule's loss can relieve that, so a fast loss may only thin the layer."]}}, "loss_by_H₂O": {"equation": "C₃H₉Si* + H₂O → C₃H₁₀OSi + H*", "doubts": ["Some of these results are doubtful; see the notes after them."], "top_eV": {"rev-vdW-DF2": 1.15, "ωB97M-V": 1.22}, "reaction_energy_with_the_by_product_in_the_gas_eV": {"rev-vdW-DF2": 0.29, "optB88-vdW": 0.51, "HSE06-D3(BJ)": 0.46, "ωB97M-V": 0.45}, "vibrations": "calculated", "log10_rate_per_molecule_per_second": {"rev-vdW-DF2": [-12.5, -9.8], "HSE06-D3(BJ)": [-14.0, -11.0, -9.0], "ωB97M-V": [-13.4, -10.5, -8.6]}, "notes_on_the_results": {"doubts": ["The layer is crowded, in that its weakest molecule gains 0.4 eV less than a lone one in r²SCAN+rVV10. Any one molecule's loss can relieve that, so a fast loss may only thin the layer."]}}}}, "precursor_on_a_full_layer": {"TiSi₂(001)": {"note": "These take the layer as given, though r²SCAN+rVV10 doesn't show it to stay at 150 or 250 or 350 °C.", "cell": "1.57 nm², with 140 atoms in the slab and its layer, 2×2 k-points and a cutoff of 510 eV", "doubts": ["Some of these results are doubtful; see the notes after them."], "not_searched": ["No further reaction was searched, since in the learned potential the precursor reacts freely with the face itself."], "whole_molecule": {"held_by": "bonding of its Hf to the face's Si and bonding of its Cl to the face's Ti", "shortest_distances_Å": {"its Cl to the face's Ti": 2.46, "its Hf to the face's Si": 2.61}, "height_of_its_Hf_above_the_undisturbed_layer's_highest_heavy_atom_Å": -2.6, "bader_charge_of_the_bound_molecule_e": -0.97, "binding_energy_eV": {"r²SCAN+rVV10": -3.56, "rev-vdW-DF2": -3.37, "optB88-vdW": -3.51, "spread": "0.19 eV (5%)"}, "vibrations": "estimated", "desorption": {"log10_prefactor_per_second_at_250_C": 17.6, "log10_rate_constant_per_second": {"r²SCAN+rVV10": [-23.4, -15.6, -10.3], "rev-vdW-DF2": [-21.2, -13.7, -8.7], "optB88-vdW": [-22.8, -15.1, -9.8], "spread": [2.2, 1.9, 1.6]}}}, "fastest_reaction_by_r²SCAN+rVV10_at_250_C": {"equation": "HfCl₄ → HfCl₃* + Cl*", "doubts": ["Some of these results are doubtful; see the notes after them."], "sort": "scission of its Hf–Cl bond", "lengths_at_its_top_Å": {"Hf–Cl, parting": 3.61}, "reaction_energy_eV": {"r²SCAN+rVV10": -3.1, "rev-vdW-DF2": -2.83, "optB88-vdW": -2.98, "spread": "0.27 eV (9%)"}, "vibrations": "from the clean face and estimated", "log10_prefactor_per_second_at_250_C": 13.1, "notes_on_the_results": {"doubts": ["By r²SCAN+rVV10 at 250 °C its product mostly falls back, so its rate rests on the assumed further step, and would be higher if that is quicker.", "Its saddle wasn't followed down to the reactants and the products."]}}, "notes_on_the_results": {"doubts": ["The search moved inhibitors by up to 1.6 Å across the face, and the energies include that. No barrier to those moves was calculated, so the layer may block more than this shows."]}}, "SiO₂": {"note": "These take the layer as given, though r²SCAN+rVV10 doesn't show it to stay at 350 °C.", "cell": "1.45 nm², with 149 atoms in the slab and its layer, 1×1 k-points and a cutoff of 540 eV", "whole_molecule": {"held_by": "no bond or hydrogen bond, going by distances", "shortest_distances_Å": {"its Hf to an inhibitor's C": 2.93}, "height_of_its_Hf_above_the_undisturbed_layer's_highest_heavy_atom_Å": 0.3, "bader_charge_of_the_bound_molecule_e": -0.02, "binding_energy_eV": {"r²SCAN+rVV10": -0.53, "rev-vdW-DF2": -0.39, "optB88-vdW": -0.66, "HSE06-D3(BJ)": -0.67, "ωB97M-V": -0.62, "spread": "0.28 eV (53%)"}, "vibrations": "estimated", "desorption": {"log10_prefactor_per_second_at_250_C": 16.5, "log10_rate_constant_per_second": {"r²SCAN+rVV10": [11.5, 12.5, 13.1], "rev-vdW-DF2": ["at once", "at once", "at once"], "optB88-vdW": [11.3, 12.1], "HSE06-D3(BJ)": [9.8, 11.1, 12.0], "ωB97M-V": [10.4, 11.6, 12.4]}}}, "fastest_reaction_by_r²SCAN+rVV10_at_250_C": {"equation": "O–H* + HfCl₄ → O–HfCl₃* + HCl", "doubts": ["Some of these results are doubtful; see the notes after them."], "sort": "exchange of its Cl with the face's O–H", "lengths_at_its_top_Å": {"O–H, parting": 1.55, "H–Cl, forming": 1.36, "Hf–O, forming": 2.05}, "vibrations": "calculated and from the clean face and estimated", "log10_prefactor_per_second_at_250_C": 11.6, "notes_on_the_results": {"doubts": ["Its product is a lower form that another search met, perhaps at another place, and no path to that form was searched."]}}, "other_reactions": [{"equation": "O–[C₃H₉Si]* + HfCl₄ → O–HfCl₃* + [C₃H₉Si]Cl, where the inhibitor's group is in square brackets", "doubts": ["Some of these results are doubtful; see the notes after them."], "notes_on_the_results": {"doubts": ["Its saddle wasn't followed down to the reactants and the products.", "Its product is a lower form that another search met, perhaps at another place, and no path to that form was searched."]}}]}}, "precursor_on_a_layer_with_one_molecule_missing": {"TiSi₂(001)": {"note": "These take the layer as given, though r²SCAN+rVV10 doesn't show it to stay at 150 or 250 or 350 °C.", "cell": "1.57 nm², with 118 atoms in the slab and its layer, 2×2 k-points and a cutoff of 510 eV", "whole_molecule": {"held_by": "bonding of its Hf to the face's Si and bonding of its Cl to the face's Ti", "shortest_distances_Å": {"its Cl to the face's Ti": 2.44, "its Hf to the face's Si": 2.61}, "height_of_its_Hf_above_the_undisturbed_layer's_highest_heavy_atom_Å": -2.6, "bader_charge_of_the_bound_molecule_e": -0.91, "binding_energy_eV": {"r²SCAN+rVV10": -3.89, "rev-vdW-DF2": -3.68, "optB88-vdW": -3.75, "spread": "0.21 eV (5%)"}, "vibrations": "estimated", "desorption": {"log10_prefactor_per_second_at_250_C": 17.6, "log10_rate_constant_per_second": {"r²SCAN+rVV10": [-27.4, -18.8, -12.9], "rev-vdW-DF2": [-24.8, -16.7, -11.2], "optB88-vdW": [-25.7, -17.4, -11.8], "spread": [2.6, 2.1, 1.7]}}}, "reactions": "No further reaction was searched, since in the learned potential the precursor reacts freely with the face itself. The products of scission of its Hf–Cl bond didn't keep their bonds as DFT relaxed them."}, "SiO₂": {"note": "These take the layer as given, though r²SCAN+rVV10 doesn't show it to stay at 350 °C.", "cell": "1.45 nm², with 137 atoms in the slab and its layer, 1×1 k-points and a cutoff of 540 eV", "whole_molecule": {"held_by": "bonding of its Hf to the face's O", "shortest_distances_Å": {"its Hf to the face's O": 2.35}, "height_of_its_Hf_above_the_undisturbed_layer's_highest_heavy_atom_Å": -0.4, "bader_charge_of_the_bound_molecule_e": -0.06, "binding_energy_eV": {"r²SCAN+rVV10": -0.91, "rev-vdW-DF2": -0.67, "optB88-vdW": -0.95, "HSE06-D3(BJ)": -0.96, "ωB97M-V": -1.04, "spread": "0.37 eV (41%)"}, "vibrations": "estimated", "desorption": {"log10_prefactor_per_second_at_250_C": 17.4, "log10_rate_constant_per_second": {"r²SCAN+rVV10": [6.4, 8.5, 9.9], "rev-vdW-DF2": [9.2, 10.8, 11.9], "optB88-vdW": [5.9, 8.1, 9.6], "HSE06-D3(BJ)": [5.8, 8.0], "ωB97M-V": [4.8, 7.2, 8.8]}}}, "fastest_reaction_by_r²SCAN+rVV10_at_250_C": {"equation": "O–H* + HfCl₄ → O–HfCl₃* + HCl", "sort": "exchange of its Cl with the face's O–H", "lengths_at_its_top_Å": {"O–H, parting": 1.37, "H–Cl, forming": 1.45, "Hf–O, forming": 2.12}, "barrier_eV": {"r²SCAN+rVV10": 0.69, "rev-vdW-DF2": 0.6, "optB88-vdW": 0.62, "HSE06-D3(BJ)": 0.71, "ωB97M-V": 0.82, "spread": "0.22 eV (32%)"}, "top_eV": {"r²SCAN+rVV10": -0.22, "rev-vdW-DF2": -0.07, "optB88-vdW": -0.33, "HSE06-D3(BJ)": -0.25, "ωB97M-V": -0.23, "spread": "0.26 eV (118%)"}, "desorption_barrier_of_the_by_product_eV": {"r²SCAN+rVV10": 0.49, "rev-vdW-DF2": 0.39, "optB88-vdW": 0.46, "HSE06-D3(BJ)": 0.42, "ωB97M-V": 0.45, "spread": "0.10 eV (20%)"}, "vibrations": "calculated and from the clean face and estimated", "log10_prefactor_per_second_at_250_C": 13.1}, "log10_rate_of_the_fastest_reaction_per_site_per_second": {"r²SCAN+rVV10": [2.7, 2.1, 1.7], "rev-vdW-DF2": [1.0, 0.7, 0.6], "optB88-vdW": [3.8, 3.1, 2.6], "HSE06-D3(BJ)": [3.1, 2.5, 2.0], "ωB97M-V": [2.8, 2.2, 1.8], "spread": [2.8, 2.4, 2.0]}, "other_reactions": [{"equation": "O–[C₃H₉Si]* + HfCl₄ → O–HfCl₃* + [C₃H₉Si]Cl, where the inhibitor's group is in square brackets", "r²SCAN+rVV10": {"top_eV": 0.65}}]}}, "comparison": {"about": "These are calculated steps on ideal slabs, and no forecast of whether or where a film grows, even where the methods agree. A rule that we built on such steps called 22 of 50 published cases of selective deposition rightly (44%), where always saying “no selectivity” gets 25. What follows comes from the same states as the rates above. The precursor's uptake is how often an empty site gains it for at least a second. Where the bound molecule stays that long, every collision is assumed to count, less any that a calculated saddle before that state turns back. Otherwise it's the collisions times the chance of its likeliest reaction that leaves its central atom there. It has a range where a product can fall back or carry that atom off, or where the whole molecule, if it ignored its neighbours, would fill most sites but leaves within a second, as the further step that uses that state up takes a second or no time. Where r²SCAN+rVV10 has a by-product leave within that second, its calculated exit is the further step, and gives no range. By our own criterion the inhibitor stays where a lone molecule takes the layer's form within 100 s at 100 Pa, and then can't return to the gas within a second. A form that loses an H to a metal, or an acidic one to a bare metallic nitride's N or a metal's adsorbed O (whose hop to the metal is assumed), stays instead unless it's over 0.2 eV uphill in free energy, with that H adsorbed or gone as H₂ at 0.1 Pa, and always where we lack the H's energy. The layer is then taken to be complete, unless heat removes one of its molecules, or takes one over the top of a scission on a metal (other than a β hydrogen's), within a second, which may only thin it, and the precursor then has no rate. Nor has it where a form that wouldn't last crosses such a top, or loses one of two fragments other than H, sooner than it returns to the gas. Otherwise, where no form stays the surface is taken to be clean, though a few molecules may still break there, and where only another form does, whose layer wasn't calculated, the precursor has no rate. A layer is full by our own cut-off on what a further molecule gains, and a missing molecule's site is as it was before the inhibitor came. Further bonds, cross-links and reactions of a molecule's leftover ligands are left out, and only a few sorts of loss were searched. A form that has given off a by-product is assumed not to return, though on a hydroxylated oxide it might, by taking a neighbouring OH's proton.", "the_inhibitor's_fate": {"TiSi₂(001)": {"note": "These leave out a possible way of decomposing, which wasn't searched.", "r²SCAN+rVV10": ["thins or decomposes", "thins or decomposes", "thins or decomposes"], "rev-vdW-DF2": ["thins or decomposes", "thins or decomposes", "thins or decomposes"], "optB88-vdW": ["thins or decomposes", "thins or decomposes", "thins or decomposes"]}, "SiO₂": {"r²SCAN+rVV10": ["stays", "stays", "is thinned by heat"], "rev-vdW-DF2": ["stays", "stays", "is thinned by heat"], "optB88-vdW": ["stays", "stays", "is thinned by heat"], "HSE06-D3(BJ)": ["stays", "stays", "is thinned by heat"], "ωB97M-V": ["stays", "stays", "is thinned by heat"]}}, "log10_of_the_precursor's_uptake_on_TiSi₂(001)_over_that_on_SiO₂": {"without the inhibitor": {"r²SCAN+rVV10": [0.0, 0.0, 0.0], "rev-vdW-DF2": [0.1, 0.4, 1.0], "optB88-vdW": [0.0, 0.0, 0.1], "spread": [0.1, 0.4, 1.0]}}, "at_250_C": {"the inhibitor": "By r²SCAN+rVV10, on TiSi₂(001) the inhibitor thins or decomposes, and on SiO₂ it stays. On TiSi₂(001) the layer's form lasts only if the H that it loses is carried off. On TiSi₂(001) heat breaks up a better-held molecule of the layer in very roughly 10^-4 s (C₅H₁₄NSi* → CH₂* + C₄H₁₂NSi*, +0.4 eV), though its fragments may rejoin. What that leaves can differ from the calculated gap. On TiSi₂(001) H₂O removes a better-held molecule of the layer in about 10^-2 s (C₅H₁₄NSi* + H₂O → SiMe₃(NMe₂) + OH*, -0.4 eV). What that leaves can differ from the calculated gap. On SiO₂ the inhibitor's own barrier is rough, as its top is no saddle. On SiO₂ heat removes a better-held molecule of the layer in very roughly 10^1 s (C₃H₉OSi* + H* → C₃H₁₀OSi, +2.2 eV), but that uses up the acidic H, and so only thins it. What that leaves can differ from the calculated gap. On SiO₂ one more molecule would still lower the free energy, by about 0.5 eV. On SiO₂ our full layer is denser than most measured trimethylsilyl layers on silica, so a real one may block far less.", "without the inhibitor": "By r²SCAN+rVV10, on TiSi₂(001) the precursor binds by 3.5 eV and stays, and is assumed to be taken up at every collision, which is an upper limit, as any barrier on its way in is left out. On SiO₂ the precursor is taken up by reacting (O–H* + HfCl₄ → O–HfCl₃* + HCl), at about 10^4 s⁻¹. Its calculated uptake is within tenfold on the two by all 3 methods. It's over 1 s⁻¹ on both by all 3 methods."}}, "run_times": {"about": "Measured hours of all the calculations that this pair draws on, most of which other records share. A card is a GPU.", "programs": ["dft", "dft", "PET-MAD-S 1.6.0", "simple-dftd3 1.7"], "r²SCAN+rVV10": {"core_hours": 1020.0}, "rev-vdW-DF2": {"core_hours": 82.12}, "optB88-vdW": {"core_hours": 77.46}, "HSE06-D3(BJ)": {"core_hours": 7.78, "card_hours": 0.2}, "ωB97M-V": {"core_hours": 23.59, "card_hours": 0.39}, "searches, and other runs": {"core_hours": 343.89, "card_hours": 0.18}}}